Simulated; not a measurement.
{"formula": "Ti4VH10", "space_group": "I4/m", "property": "relaxed structure and formation energy", "method": {"name": "r²SCAN", "program": "dft", "known_error": "On magnetic metals in our tests, it missed measured formation enthalpies by 0.08 eV per atom and volumes by 2% on average. Its competing phases and elements may have used any of our builds. Put on one zero, their energies agreed within 0.13 meV per atom in nine of ten, but about one magnetic run in fifty ended in another state."}, "notes": ["A learned potential took the relaxation's first steps, and DFT finished it. No distortion of lower symmetry was looked for, except any that an order of spins or orbitals brings, so the crystal may be unstable against one.", "The hull is built from a list of measured and predicted phases of these elements, in the same method. Most of those were relaxed by a learned potential and then loosely by DFT, which in a few left the potential's cell as it was.", "In our tests the cohesive energies of 22 transition metals missed by 0.4 eV per atom on average, and a compound carries its elements' errors in proportion.", "The states at the Fermi level are averaged over about 0.1 eV.", "The formation energy leaves out zero-point energy, which matters with so much hydrogen.", "A label such as H1 counts that element's sites, in the structure's order.", "The formation energy is relative to ω-Ti (lower in r²SCAN than its usual form), bcc V and H₂ molecules.", "Our list of phases has no other structure of this formula, so none was compared.", "r²SCAN can give a metal moments that are too large, or that the real one lacks, and can choose the wrong order."], "values": {"formation_energy_eV_per_atom": -0.482, "energy_above_hull_meV_per_atom": 10, "cohesive_energy_eV_per_atom": 3.6, "band_gap_eV": 0.0, "states_at_fermi_level_per_eV_per_atom": 0.42, "unenhanced_sommerfeld_coefficient_mJ_per_K2_per_mol_of_atoms": 0.99, "density_g_per_cm3": 3.99, "volume_Å3_per_atom": 7.01, "magnetic_order": "ferromagnetic", "kind_of_order_is_decided_in_this_method": true, "net_moment_μB_per_formula_unit": 2.61, "dimensions_of_bonding": 3, "is_polar": false, "nearest_neighbours_Å": {"V–H": 1.87, "Ti–H": 1.9}, "neighbours": {"Ti": "8 H (4 at 1.90 and 4 at 1.91 Å), 9 Ti at 3.07 to 3.13 Å and 3 V at 3.09 Å [TiH₈ cube]", "V": "8 H at 1.87 Å and 12 Ti at 3.09 Å [VH₈ cube]", "H1": "4 Ti at 1.91 Å", "H2": "1 V at 1.87 Å and 3 Ti (2 at 1.90 and 1 at 1.91 Å)"}, "lowest_mixture_of_other_formulas": [{"formula": "TiH2", "space_group": "I4/mmm", "share_of_atoms": 0.8, "formation_energy_eV_per_atom": -0.544, "structure_is_from": "the Materials Project"}, {"formula": "VH2", "space_group": "I4/mmm", "share_of_atoms": 0.2, "formation_energy_eV_per_atom": -0.282, "structure_is_from": "the Materials Project"}], "energy_above_that_mixture_meV_per_atom": 10}, "structure": {"cell": {"a": 6.94, "c": 4.364}, "sites": [["Ti", "8h", 0.2009, 0.3981, 0], ["V", "2a", 0, 0, 0], ["H", "4d", 0, 0.5, 0.25], ["H", "16i", 0.0978, 0.197, 0.2468]], "relaxed_in": "r²SCAN", "before_relaxation": {"source": "a calculated one from the Alexandria database", "space_group": "I4/m", "cell": {"a": 6.936, "c": 4.317}, "sites": [["Ti", "8h", 0.2018, 0.3981, 0], ["V", "2a", 0, 0, 0], ["H", "4d", 0, 0.5, 0.25], ["H", "16i", 0.0964, 0.1951, 0.2444]]}}, "notes_on_the_results": {"notes": ["Through its 8 H, Ti shares edges with 9 Ti and 3 V. Through its 8 H, V shares edges with 12 Ti.", "The relaxed crystal is itself among the listed phases, one from Alexandria."]}, "run_times": {"relaxation_and_ground_state": ["The learned potential PET-OMat, first guess at the structure, which DFT may not use (15 atoms): 8 s on 4 vCPUs (AMD EPYC).", "r²SCAN single point, 3 runs (15 atoms): from 7 s (320 k-points, light settings) to 12 s (320 k-points, spin-polarised, light settings) on 4 vCPUs (Intel Xeon), summing to 27 s.", "r²SCAN single point, 12 runs (spin-polarised): from 5 s (15 atoms, 360 k-points, light settings) to 2.0 min (60 atoms, 320 k-points) on 16 vCPUs (Intel Xeon), summing to 5.0 min.", "r²SCAN relaxation, 4 runs (spin-polarised): from 13 s (15 atoms, 360 k-points, 6 steps) to 2.6 min (60 atoms, 96 k-points, 7 steps) on 16 vCPUs (Intel Xeon), summing to 4.8 min.", "r²SCAN single point with band energies (15 atoms, 1,280 k-points, bands at 282 k-points, spin-polarised): 38 s on 16 vCPUs (Intel Xeon).", "Together these used 2.8 vCPU-hours."]}}